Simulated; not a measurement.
{"formula": "Y3GaO6", "space_group": "Cmc2_1", "property": "surface energy and band edges", "of": {"face": "(1 1 0)", "termination": "O, with Y at 0.33 Å beneath it as cut"}, "method": {"name": "r²SCAN on a slab, with HSE06 for the band edges that are marked so", "program": "dft", "known_error": "In our tests on ten faces, ionisation energies were on average 0.4 eV off in HSE06 and 0.8 in r²SCAN, and up to 1.1 and 1.7 too low (MgO), and seven faces' affinities 0.3 and 0.4 eV off on average, and up to 0.9 and 1.2; the surface energy is untested."}, "notes": ["The band edges are the crystal's own, and leave out the face's states in the gap.", "The cut breaks 20.9 Y–O (2.35 to 2.56 Å) bonds per nm², for the two new faces together.", "The slab is bare and stoichiometric. A learned potential (PET-OMat) chose its cut and starting positions, from which r²SCAN relaxed it, with its middle held. A reconstruction may have been missed.", "The remaining notes are on the crystal's structure and ground state.", "The gap in r²SCAN is typically 20 to 30% too narrow, by our tests."], "structure": {"cell": {"a": 8.845, "b": 11.095, "c": 5.403}, "sites": [["Y", "4a", 0, 0.1023, 0], ["Y", "8b", 0.1933, 0.3946, 0.0467], ["Ga", "4a", 0, 0.3068, 0.5786], ["O", "4a", 0, 0.2849, 0.2421], ["O", "4a", 0, 0.4601, 0.7219], ["O", "8b", 0.1575, 0.2361, 0.7565], ["O", "8b", 0.1604, 0.0167, 0.2742]], "relaxed_in": "r²SCAN", "starting_structure": "a calculated one from the Materials Project", "slab": {"atoms": 60, "thickness_A": 20.7, "surface_cell": {"a": 5.4, "b": 7.09, "gamma": 90.0}}}, "values": {"surface_energy_J_per_m2": 1.12, "ionisation_energy_eV": 5.59, "electron_affinity_eV": 1.16, "ionisation_energy_hse06_eV": 6.26, "electron_affinity_hse06_eV": 0.81, "gap_at_face_eV": 4.06, "empty_surface_states_below_conduction_bottom_eV": 0.37, "tensile_surface_stress_averaged_over_directions_N_per_m": 0.2, "outer_atoms_move_out_from_slab_middle_A": {"O": -0.2}}, "ground_state": {"method": "r²SCAN", "program": "dft", "energy_above_hull_meV_per_atom": 1, "magnetic_order": "none"}, "run_times": {"this_property": ["The learned potential PET-OMat, first guess at the structure, which DFT may not use (20 atoms): 11 s on 4 vCPUs (Intel Xeon).", "The learned potential PET-OMat, screening and relaxations of candidate slabs, 4 runs (at most 128 atoms): from 82 s (1 face) to 7.1 min (13 faces) on 16 vCPUs, summing to 12 min.", "r²SCAN relaxation in a fixed cell, 4 runs (cell with vacuum): from 64 s (40 atoms, 9 k-points, 5 steps) to 3.5 min (60 atoms, 9 k-points, 7 steps) on 16 vCPUs (AMD EPYC), summing to 8.8 min.", "r²SCAN single point, 7 runs: from 20 s (40 atoms, 12 k-points, cell with vacuum) to 10 min (120 atoms, 6 k-points, cell with vacuum) on 16 vCPUs (AMD EPYC), summing to 22 min.", "r²SCAN single point, 7 runs: from 12 s (20 atoms, 48 k-points) to 88 s (40 atoms, 12 k-points, cell with vacuum) on 4 vCPUs, summing to 4.0 min.", "r²SCAN single point, 2 runs (120 atoms, cell with vacuum): 9.6 min (40 k-points) and 9.9 min (42 k-points) on 32 vCPUs (AMD EPYC).", "r²SCAN single point with band energies, 2 runs (60 atoms, 12 k-points, bands at 22 k-points, cell with vacuum): 91 s to 3.7 min each on 16 vCPUs (AMD EPYC).", "r²SCAN single point with band energies (20 atoms, 36 k-points, bands at 1 k-point): 11 s on 4 vCPUs (AMD EPYC).", "HSE06 single point with band energies (20 atoms, 36 k-points, bands at 1 k-point): 66 s on 16 vCPUs (Intel Xeon).", "HSE06 single point, 2 runs (40 atoms, 6 k-points, cell with vacuum): 6.1 to 6.5 min each on 16 vCPUs (AMD EPYC).", "Together these used 27 vCPU-hours.", "These runs were for 4 cuts of its faces together."]}}